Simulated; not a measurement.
{"material": "A free film of zinc blende (F-43m) AlN with (110) faces, 12 layers of cations thick, at its crystal's own lattice, bare", "series": ["A free film of zinc blende (F-43m) AlN with (110) faces, at its crystal's own lattice, bare. What changes is the thickness."], "method": "Plane-wave PAW DFT in VASP 6.6.1, with static nuclei and a 600 eV cutoff, on a neutral periodic film of Al12N12 with 14 Å of vacuum and a dipole correction. It was cut from the crystal's r²SCAN+rVV10 structure (indexed on a cell of 4.362, 4.362 and 4.362 Å at 90.0°, 90.0° and 90.0°), with a face of 3.085 × 4.362 Å at 90.0°. Energies are on a 4×2 k-mesh that is shifted off Γ. Levels are on a 4×4 one with Γ, which can miss a band's edge, and so are HSE06's energies, as differences from r²SCAN+rVV10's. One-shot HSE06 is HSE06's energy and levels on r²SCAN+rVV10's orbitals, without self-consistency. There is no vibrational energy, substrate or electrode. The learned potential PET-MAD, with an electrostatic term of ours, relaxed 129 arrangements of a face on 1 cut between the layers of cations, with the inside held, and then 10 whole films. With its steps, r²SCAN+rVV10 relaxed 1 structure. No larger cell was searched, and no other phase unless the film fell into it. Every atom was free, with no symmetry. The other functionals' values are single points on that structure and on its crystal's. By our own marks, a film keeps its phase if at most a twentieth of its middle layers' bonds break, as few are new, and as vectors they lie within 0.35 Å of the crystal's on average. A bond that moves by over 1.2 Å counts as broken.", "known_errors": ["r²SCAN+rVV10's bare surface energies, as means over Wulff shapes, against 17 measured on oxides, nearly all by calorimetry on powders: 28% off on average (our mark is 25%), and 7 are too large in size; the changes between them are 79% off (mark 50%), and 37 of 49 go the right way. This missed our marks. The measurements disagree too: monoclinic ZrO2 has 3.45 J/m² by its heat of solution (Radha et al., 2009), and 1.93 by that of adsorbing water (Drazin and Castro, 2015).", "r²SCAN+rVV10's shifts of the outer atoms, against 18 from diffraction on TiO2, Al2O3, MgO and ZnO: 64% off on average (our mark is 40%), and 12 are too large in size; 16 of 18 have the right sign. This missed our marks.", "The crystals' ionisation energies in HSE06, one-shot or self-consistent, against 9 from photoemission on oxides and GaN: 7% off on average (our mark is 10%), and 3 are too large in size; the changes between them are 71% off (mark 50%), and 24 of 27 go the right way. This missed our marks.", "A search with twice the effort, from another seed, found a lower form, by over 0.02 J/m², in 0 of 40 bare films that keep their phase. The largest gain was 0.00 J/m², or 0% of their mean surface energy.", "The records give the forms so found, but a film with no such start may have missed as much.", "In PBEsol, Quantum ESPRESSO's energies for each area differ from VASP's by 1.1% on average, in 82 of our bare films.", "On average over the 39 of our bare AlN films that had both, one-shot HSE06 differs from self-consistent HSE06 by 0.2% in the energy for each area, +0.12 eV (+1.9%) in the ionisation energy and +0.01 eV (+0.3%) in the gap."], "thickness_at_the_crystal's_density_nm": 1.85, "r²SCAN+rVV10_phase": "Of the 24 bonds that its middle has as cut, it has broken 0, and it has made 0 new. As vectors they lie 0.00 Å from the crystal's. The coordination there is 4.0. So it keeps its phase.", "energies": {"about": "The film's energy over that of its crystal, for the area of its two faces, so it's their mean.", "surface_energy_J_per_m2": {"r²SCAN+rVV10": 2.749, "r²SCAN": 2.548, "PBEsol": 2.459, "LDA": 2.594, "one-shot HSE06": 2.461, "HSE06": 2.454, "spread_as_percent_of_the_main_value": 11}, "the_compound's_usual_phase": "wurtzite (P6₃mc)", "the_film's_energy_over_that_phase's_crystal_meV_per_cation": {"r²SCAN+rVV10": 432.5, "r²SCAN": 404.7, "PBEsol": 388.9, "LDA": 408.4, "one-shot HSE06": 395.8, "HSE06": 395.0}, "its_own_crystal's_part_of_that_meV_per_cation": {"r²SCAN+rVV10": 47.6, "r²SCAN": 48.1, "PBEsol": 44.7, "LDA": 45.3, "one-shot HSE06": 51.4, "HSE06": 51.5}}, "r²SCAN+rVV10_stress": {"about": "The film's stress beyond its crystal's, as the mean of its two faces. It's positive where a face would shrink, and x is along the cell's first axis.", "surface_stress_N_per_m": {"xx": -1.9, "yy": 0.09, "xy": 0.01}}, "levels_eV": {"the_top's_vacuum_over_the_bottom's": {"r²SCAN+rVV10": 0.0, "r²SCAN": 0.0, "PBEsol": 0.0, "LDA": 0.0, "HSE06": 0.0}, "about_the_edges": "Against the vacuum beside each face. The film's own edges are its last filled and first empty levels, wherever in the film they lie. The crystal's edges are those of the bulk, placed by the mean potential at the middle layers' cations, so they leave out surface states and confinement.", "the_film's_own_edges": {"r²SCAN+rVV10": {"top": {"ionisation_energy": 5.87, "electron_affinity": 2.6}, "bottom": {"ionisation_energy": 5.86, "electron_affinity": 2.59}, "gap": 3.27}, "one-shot HSE06": {"top": {"ionisation_energy": 6.49, "electron_affinity": 2.46}, "bottom": {"ionisation_energy": 6.49, "electron_affinity": 2.46}, "gap": 4.03}, "HSE06": {"top": {"ionisation_energy": 6.38, "electron_affinity": 2.33}, "bottom": {"ionisation_energy": 6.38, "electron_affinity": 2.33}, "gap": 4.05}}, "the_crystal's_edges": {"r²SCAN+rVV10": {"top": {"ionisation_energy": 6.44, "electron_affinity": 2.56}, "bottom": {"ionisation_energy": 6.44, "electron_affinity": 2.55}, "gap": 3.89}, "one-shot HSE06": {"top": {"ionisation_energy": 7.01, "electron_affinity": 2.54}, "bottom": {"ionisation_energy": 7.01, "electron_affinity": 2.54}, "gap": 4.47}, "HSE06": {"top": {"ionisation_energy": 6.9, "electron_affinity": 2.35}, "bottom": {"ionisation_energy": 6.89, "electron_affinity": 2.34}, "gap": 4.55}}}, "r²SCAN+rVV10_structure": {"about": "Coordinations are Hoppe's effective ones, with their weighted bond lengths. An anion's charge is Bader's, with its hydrogens'. A face's anions are those down to 1.2 Å under its outer layer of cations.", "space_group_within_0.05_A": "Pmn2_1", "its_cut_leaves_two_like_faces": true, "the_crystal": {"coordination": 4.0, "bond_A": 1.889, "bader_charge_e": 2.41, "anions": ["1 N on 4 cations at 1.89 Å, -2.41 e"]}, "layers_of_cations_from_the_top": {"coordination": [3.0, 4.0, 4.0, 4.0, 4.0, 4.0, 4.0, 4.0, 4.0, 4.0, 4.0, 3.0], "bond_A": [1.801, 1.885, 1.894, 1.889, 1.889, 1.889, 1.889, 1.889, 1.889, 1.894, 1.885, 1.801], "bader_charge_e": [2.35, 2.41, 2.4, 2.41, 2.41, 2.41, 2.41, 2.41, 2.41, 2.4, 2.41, 2.35]}, "spacings_between_them_A": [1.303, 1.603, 1.526, 1.548, 1.541, 1.543, 1.541, 1.548, 1.526, 1.603, 1.303], "their_changes_from_the_crystal's_percent": [-15.5, 3.9, -1.0, 0.4, -0.1, 0.1, -0.1, 0.4, -1.0, 3.9, -15.5], "each_face's_anions_and_any_foreign_ones_inside": {"top": ["1 N on 3 cations at 1.81 Å, -2.34 e"], "bottom": ["1 N on 3 cations at 1.81 Å, -2.34 e"]}, "cell_A": [[3.085, 0.0, 0.0], [0.0, 4.362, 0.0], [0.0, 0.0, 30.9]], "fractional_positions": {"N": "0.0112 0.2589 0.7741; 0.5111 0.7527 0.7249; 0.0111 0.2484 0.6748; 0.5110 0.7499 0.6247; 0.0109 0.2495 0.5749; 0.5108 0.7496 0.5250; 0.0107 0.2496 0.4751; 0.5106 0.7496 0.4251; 0.0105 0.2499 0.3753; 0.5104 0.7485 0.3251; 0.0104 0.2528 0.2751; 0.5104 0.7590 0.2260", "Al": "0.5112 0.4581 0.7684; 0.0112 0.9991 0.7262; 0.5111 0.4991 0.6743; 0.0110 0.0000 0.6249; 0.5109 0.4995 0.5748; 0.0108 0.9996 0.5250; 0.5107 0.4996 0.4750; 0.0106 0.9996 0.4252; 0.5105 0.5000 0.3751; 0.0105 0.9991 0.3257; 0.5104 0.4992 0.2738; 0.0104 0.9582 0.2316"}}, "run_times": ["a crystal's r²SCAN+rVV10 relaxation in VASP, with steps from PET-MAD, 2 runs (2 to 4 atoms): 86 to 162 s each on 8 vCPUs (AMD EPYC).", "a search of the faces with the learned potential PET-MAD, 2 runs (24 atoms): 52 to 111 s each on 16 vCPUs (AMD EPYC, Intel Xeon).", "a film's r²SCAN+rVV10 relaxation in VASP, with steps from PET-MAD (24 atoms): 230 s on 16 vCPUs (AMD EPYC).", "a film's single points in VASP, in r²SCAN+rVV10, r²SCAN, PBEsol and the LDA, with Bader's charges by critic2 (24 atoms): 253 s on 16 vCPUs (AMD EPYC).", "a film's one-shot HSE06 single point in VASP, after one in r²SCAN+rVV10 (24 atoms): 166 s on 16 vCPUs (AMD EPYC).", "a film's HSE06 single point in VASP, after one in r²SCAN+rVV10 (24 atoms): 656 s on 32 vCPUs (AMD EPYC).", "a crystal's single points in VASP, in r²SCAN+rVV10, r²SCAN, PBEsol and the LDA, with Bader's charges by critic2, 3 runs (2 to 4 atoms): 71 to 229 s each on 8 vCPUs (AMD EPYC, Intel Xeon).", "a crystal's one-shot HSE06 single point in VASP, after one in r²SCAN+rVV10, 3 runs (2 to 4 atoms): 40 to 73 s each on 8 vCPUs (AMD EPYC).", "a crystal's HSE06 single point in VASP, after one in r²SCAN+rVV10, 3 runs (2 to 4 atoms): 162 to 259 s each on 16 vCPUs (AMD EPYC, Intel Xeon)."]}